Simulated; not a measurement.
{"formula": "NiO2", "space_group": "R-3m", "property": "Seebeck coefficient against doping and temperature", "of": {"carriers": "holes"}, "method": {"name": "Boltzmann equation at a constant relaxation time, on HSE06's bands with spin–orbit coupling", "program": "The DFT code and BoltzTraP2 26.3.1", "known_error": "In our only tests with gaps over 1 eV in r²SCAN, on three oxides and TiCoSb, whose gaps reach 2.2 eV, it fell short of all 14 measured coefficients, typically by a third. Our tests had bands that were fitted to HSE06's levels at fewer k-points."}, "notes": ["Each mass is that of one parabolic band with as many holes and the same conductivity or Seebeck coefficient.", "The values without an axis are for grains of all orientations side by side.", "While one sign of carrier conducts, the coefficient depends on how the relaxation time changes with energy, and not on its length. The second set of values has scattering in proportion to the density of states, which in doped crystals missed measurements by more, nearly always falling short, and sometimes had the wrong sign.", "Doping only moves the Fermi level in the static crystal's bands, which is crude at 10²¹ per cm³. Phonon drag and polarons are left out, and whether the crystal can be so doped or so heated isn't calculated.", "The remaining notes are on the crystal's structure and ground state.", "In a compound of low-spin Fe, Co or Ni without moments, the gap in r²SCAN+U+rVV10 can be too wide as well as too narrow."], "caution": "Some of these results are doubtful; see the notes after them.", "values": {"net_doping_per_cm3": [1e+18, 1e+19, 1e+20, 1e+21], "seebeck_coefficient_microvolt_per_K": {"300 K": [743, 545, 346, 151], "600 K": [805, 607, 408, 211], "900 K": [842, 644, 445, 248]}, "seebeck_coefficient_with_scattering_by_density_of_states_microvolt_per_K": {"300 K": [737, 539, 341, 145], "600 K": [796, 598, 399, 202], "900 K": [828, 630, 431, 233]}, "seebeck_coefficient_by_axis_microvolt_per_K": {"a": {"300 K": [743, 545, 347, 151], "600 K": [807, 609, 411, 214], "900 K": [848, 650, 451, 254]}, "c": {"300 K": [743, 544, 346, 150], "600 K": [800, 602, 404, 205], "900 K": [830, 632, 433, 234]}}, "conductivity_over_relaxation_time_1e18_per_ohm_m_s": {"300 K": [0.011, 0.11, 1.1, 11], "600 K": [0.011, 0.11, 1.1, 11], "900 K": [0.01, 0.1, 1.0, 10]}, "conductivity_over_relaxation_time_by_axis_1e18_per_ohm_m_s": {"a": {"300 K": [0.011, 0.11, 1.1, 11], "600 K": [0.011, 0.11, 1.1, 11], "900 K": [0.011, 0.11, 1.1, 10]}, "c": {"300 K": [0.012, 0.12, 1.2, 12], "600 K": [0.011, 0.11, 1.1, 11], "900 K": [0.01, 0.1, 1.0, 10]}}, "fermi_level_below_the_valence_band_top_eV": {"300 K": [-0.17, -0.11, -0.05, 0.03], "600 K": [-0.38, -0.26, -0.14, 0.0], "900 K": [-0.6, -0.42, -0.24, -0.05]}, "conductivity_mass_in_electron_masses": {"300 K": [2.5, 2.5, 2.5, 2.5], "600 K": [2.6, 2.6, 2.6, 2.6], "900 K": [2.7, 2.7, 2.7, 2.7]}, "seebeck_mass_in_electron_masses": {"300 K": [6.9, 6.9, 6.8, 6.2], "600 K": [5.6, 5.6, 5.5, 5.3], "900 K": [5.0, 5.0, 4.9, 4.8]}, "highest_power_factor_over_relaxation_time_1e10_W_per_m_K2_s": {"300 K": 26, "600 K": 48, "900 K": 63}, "doping_at_that_power_factor_per_cm3": {"300 K": 8e+20, "600 K": 1e+21, "900 K": 1e+21}, "seebeck_coefficient_at_that_power_factor_microvolt_per_K": {"300 K": 170, "600 K": 211, "900 K": 248}, "gap_of_these_bands_eV": 2.57}, "structure": {"cell": {"a": 2.769, "c": 13.164}, "sites": [["Ni", "3a", 0, 0, 0], ["O", "6c", 0, 0, 0.2616]], "relaxed_in": "r²SCAN+U+rVV10 (U = 2.4 eV on Ni)", "starting_structure": "a calculated one from the Alexandria database"}, "ground_state": {"method": "r²SCAN+U+rVV10", "program": "dft", "energy_above_hull_meV_per_atom": 156, "magnetic_order": "none"}, "notes_on_the_results": {"notes": ["HSE06's levels were calculated at every k-point. A rough fit to them, from r²SCAN's bands, served only to choose the first of those k-points.", "The bands have a gap of 2.57 eV, against a gap of 1.35 eV in r²SCAN with spin–orbit coupling.", "Within 0.3 eV of their top, the valence bands have maxima at a point near k = (0.09, 0.09, 0) (one valley). Here k is in the reciprocal axes of the conventional cell. Valleys with a barrier of under 15 meV between them count as one. Where two bands cross, the interpolation can make the crossing look like a valley.", "The sums count the calculated bands' states within 1.2 eV of the band edges, with BoltzTraP2's limit on the Fermi function's argument (fd._FD_XMAX) set to 60. For the second set, our script finds the mean squared velocity at each energy in bins of 0.005 meV, on up to eight randomly shifted k-meshes.", "BoltzTraP2 interpolated the bands from 385 k-points that symmetry leaves distinct, and misses further points near the edges by about 1 meV. As a check, the sums were repeated with those further points in the interpolation, with other random shifts. That changes the given tables of Seebeck coefficients and conductivities by 1% or less, with a coefficient's size taken as at least 86 μV/K and at most 500.", "The highest power factor is sought among the dopings of 10¹⁷ to 10²¹ per cm³ that give the coefficient the carriers' own sign, and leave the Fermi level within 0.5 eV of the gap. At 600 and 900 K it is still rising at one of those limits."]}, "run_times": {"this_property": ["r²SCAN single point, 2 runs (3 atoms): 4 s (320 k-points) and 5 s (1,323 k-points) on 4 vCPUs (AMD EPYC).", "r²SCAN single point with band energies, 3 runs (3 atoms, 320 k-points): from 5 s (bands at 215 k-points) to 5 s (bands at 11 k-points) on 4 vCPUs (AMD EPYC), summing to 15 s.", "r²SCAN+SOC single point with band energies, 6 runs (3 atoms, 320 k-points): from 6 s (bands at 33 k-points) to 13 s (bands at 240 k-points) on 4 vCPUs (AMD EPYC), summing to 56 s.", "Gaussian-process model of a hybrid's correction to the bands, 5 runs: 1 to 2 s each on 4 vCPUs (AMD EPYC), summing to 6 s.", "HSE06+SOC single point with band energies, 4 runs (3 atoms, 256 k-points, light settings): from 15 s to 23 s (both of those: bands at 20 k-points) on 16 vCPUs (AMD EPYC), summing to 77 s.", "HSE06+SOC single point with band energies, 3 runs (3 atoms, 256 k-points, light settings): from 13 s (bands at 12 k-points) to 53 s (bands at 251 k-points) on 16 vCPUs (Intel Xeon), summing to 2.0 min.", "BoltzTraP2, band interpolation and Boltzmann transport, 2 runs (3 atoms, 5 bands): 21 s (385 irreducible k-points) and 29 s (425 irreducible k-points) on 4 vCPUs (AMD EPYC).", "BoltzTraP2, band interpolation and search for valleys (3 atoms, 5 bands, 385 irreducible k-points): 9 s on 4 vCPUs (AMD EPYC).", "Together these used 62 vCPU-minutes."]}}